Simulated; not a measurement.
{"formula": "Ag2ZnMnO4", "space_group": "P2/m", "property": "surface energy and band edges", "of": {"face": "(1 0 1)", "terminations": ["Ag (out of AgMn), with O at 1.64 Å beneath it as cut", "O, with Mn (out of AgMn) at 0.28 Å and O at 0.56 Å beneath it as cut"]}, "method": {"name": "r²SCAN+U (U = 1.7 eV on Mn) on a slab", "program": "dft"}, "notes": ["The cut isn't flat, but goes round some atoms.", "The cut breaks 7.2 Ag–O (2.08 to 2.09 Å), 3.6 Mn–O (1.90 Å) and 3.6 Zn–O (2.15 Å) bonds per nm², besides 7.2 Ag–Ag (3.03 Å) contacts, for the two new faces together.", "The slab's two sides differ, so its energy and stress are their means, and any pair of numbers is in the order of the terminations.", "With a U, the d or f electrons at a face may have several states, and no other was sought.", "The slab is bare and stoichiometric. A learned potential (PET-OMat) chose its cut.", "The remaining notes are on the crystal's structure and ground state.", "In our tests on oxides, the gap in r²SCAN with a U missed measured ones by 0.5 eV on average, and was about as often too wide as too narrow.", "r²SCAN+U can choose the wrong magnetic order, or give one to a crystal that really has none."], "caution": "Some of these results are doubtful; see the notes after them.", "structure": {"cell": {"a": 5.283, "b": 2.961, "c": 6.43, "beta": 106.79}, "sites": [["Ag", "1a", 0, 0, 0], ["Ag", "1e", 0.5, 0.5, 0], ["Zn", "1f", 0, 0.5, 0.5], ["Mn", "1g", 0.5, 0, 0.5], ["O", "2m", 0.136, 0, 0.3385], ["O", "2n", 0.4173, 0.5, 0.6634]], "relaxed_in": "r²SCAN+U (U = 1.7 eV on Mn)", "starting_structure": "a calculated one, made by putting other elements into a structure from the Materials Project or the Crystallography Open Database and relaxing it with the learned potential PET-OMat", "slab": {"atoms": 48, "thickness_A": 20.7, "surface_cell": {"a": 2.96, "b": 9.43, "gamma": 90.0}}}, "values": {"mean_surface_energy_J_per_m2": null, "ionisation_energy_eV": null, "electron_affinity_eV": null}, "ground_state": {"method": "r²SCAN+U", "program": "dft", "energy_above_hull_meV_per_atom": 0, "magnetic_order": "antiferromagnetic"}, "notes_on_the_results": {"notes": ["As cut, the slab has an electric field inside, from a polar cut or from charge that passes between its sides, and it wasn't relaxed. Another termination of this face needn't have one. Such a field tilts a slab's levels, and makes its energy depend on its thickness. So its figures are unreliable, and none is given as a value."], "on_the_method": {"known_error": "None applies, since it gives no value."}}, "run_times": {"this_property": ["The learned potential PET-OMat, first guess at the structure, which DFT may not use (16 atoms): 10 s on 4 vCPUs (Intel Xeon).", "The learned potential PET-OMat, screening and relaxations of candidate slabs, 5 runs: from 37 s (at most 96 atoms, 1 face) to 3.5 min (at most 179 atoms, 1 face) on 16 vCPUs, summing to 12 min.", "r²SCAN+U relaxation in a fixed cell, 8 runs (spin-polarised, cell with vacuum): from 97 s (80 atoms, 8 k-points, 8 steps) to 5.8 min (96 atoms, 24 k-points, 5 steps) on 16 vCPUs (AMD EPYC), summing to 25 min.", "r²SCAN+U single point, 21 runs (spin-polarised): from 14 s (16 atoms, 150 k-points) to 8.4 min (96 atoms, 48 k-points, cell with vacuum) on 16 vCPUs, summing to 58 min.", "r²SCAN+U single point (16 atoms, 168 k-points, spin-polarised): 48 s on 4 vCPUs (AMD EPYC 9R45).", "r²SCAN+U single point with band energies, 2 runs (spin-polarised): 12 s (16 atoms, 120 k-points, bands at 1 k-point) and 6.1 min (128 atoms, 12 k-points, bands at 17 k-points, cell with vacuum) on 16 vCPUs (AMD EPYC).", "r²SCAN+U single point with band energies (16 atoms, 36 k-points, bands at 1 k-point, spin-polarised): 26 s on 4 vCPUs (Intel Xeon).", "HSE06 single point with band energies (16 atoms, 36 k-points, bands at 7 k-points, spin-polarised): 38 s on 16 vCPUs (AMD EPYC).", "HSE06 single point, 3 runs (spin-polarised, cell with vacuum): from 8.4 min (64 atoms, 9 k-points) to 18 min (48 atoms, 14 k-points) on 16 vCPUs, summing to 43 min.", "Together these used 39 vCPU-hours.", "These runs were for 4 cuts of its faces together."]}}